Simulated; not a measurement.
{"formula": "MgCu6In", "space_group": "Amm2", "property": "relaxed structure and formation energy", "method": {"name": "r²SCAN", "program": "dft", "known_error": "On alloys and other crystals with few anions or none in our tests, it missed measured formation enthalpies by 0.05 eV per atom and volumes by 1.5% on average. Its competing phases and elements may have used any of our builds. Put on one zero, their energies agreed within 0.13 meV per atom in nine of ten, but about one magnetic run in fifty ended in another state."}, "notes": ["The hull is built from a list of measured and predicted phases of these elements, in the same method. Most of those were relaxed by a learned potential and then loosely by DFT, which in a few left the potential's cell as it was.", "In our tests the cohesive energies of 22 transition metals missed by 0.4 eV per atom on average, and a compound carries its elements' errors in proportion.", "The states at the Fermi level are averaged over about 0.1 eV.", "A label such as Cu1 counts that element's sites, in the structure's order.", "The formation energy is relative to hcp Mg, fcc Cu and tetragonal In.", "Our list of phases has no other structure of this formula, so none was compared."], "structure": {"cell": {"a": 4.316, "b": 5.443, "c": 9.137}, "sites": [["Mg", "2a", 0, 0, 0], ["Cu", "2a", 0, 0, 0.501], ["Cu", "2b", 0.5, 0, 0.8208], ["Cu", "4d", 0, 0.2299, 0.7422], ["Cu", "4e", 0.5, 0.2336, 0.5765], ["In", "2b", 0.5, 0, 0.3196]], "relaxed_in": "r²SCAN", "before_relaxation": {"source": "a calculated one from the Alexandria database", "space_group": "Amm2", "cell": {"a": 4.363, "b": 5.689, "c": 9.001}, "sites": [["Mg", "2a", 0, 0, 0], ["Cu", "2a", 0, 0, 0.4901], ["Cu", "2b", 0.5, 0, 0.8128], ["Cu", "4d", 0, 0.2224, 0.7383], ["Cu", "4e", 0.5, 0.2265, 0.5613], ["In", "2b", 0.5, 0, 0.2998]]}}, "values": {"formation_energy_eV_per_atom": -0.022, "energy_above_hull_meV_per_atom": 69, "cohesive_energy_eV_per_atom": 3.46, "band_gap_eV": 0.0, "states_at_fermi_level_per_eV_per_atom": 0.31, "unenhanced_sommerfeld_coefficient_mJ_per_K2_per_mol_of_atoms": 0.74, "density_g_per_cm3": 8.05, "volume_Å3_per_atom": 13.41, "magnetic_order": "none", "dimensions_of_bonding": 3, "is_polar": true, "nearest_neighbours_Å": {"Cu–Cu": 2.5, "Cu–In": 2.65, "Mg–Cu": 2.66}, "neighbours": {"Mg": "12 Cu at 2.66 to 2.72 Å [anticuboctahedron]", "Cu1": "8 Cu (2 at 2.53, 4 at 2.60 and 2 at 2.78 Å), 2 In at 2.72 Å and 2 Mg at 2.72 Å [anticuboctahedron]", "Cu2": "8 Cu (2 at 2.57, 4 at 2.60 and 2 at 2.75 Å), 2 Mg at 2.71 Å and 2 In at 2.72 Å [anticuboctahedron]", "Cu3": "8 Cu at 2.50 to 2.94 Å, 2 Mg at 2.66 and 2.67 Å and 2 In at 2.70 Å [anticuboctahedron]", "Cu4": "8 Cu at 2.54 to 2.90 Å, 2 In at 2.65 and 2.67 Å and 2 Mg at 2.69 Å [anticuboctahedron]", "In": "12 Cu at 2.65 to 2.72 Å [anticuboctahedron]"}, "shortest_distances_of_other_pairs_Å": {"Mg–In": 3.63}, "lowest_mixture_of_other_formulas": [{"formula": "MgCu4In", "space_group": "F-43m", "share_of_atoms": 0.75, "formation_energy_eV_per_atom": -0.121, "structure_is_from": "the Materials Project"}, {"formula": "Cu", "share_of_atoms": 0.25}], "energy_above_that_mixture_meV_per_atom": 69}, "notes_on_the_results": {"notes": ["DFT reaches this structure both by itself and after a learned potential has taken the relaxation's first steps. No distortion of lower symmetry was looked for, except any that an order of spins or orbitals brings, so the crystal may be unstable against one.", "No lower state came from starting with parallel spins."]}, "run_times": {"relaxation_and_ground_state": ["The learned potential PET-MAD, first guess at the structure, which DFT may not use (8 atoms): 10 s on 4 vCPUs (Intel Xeon).", "r²SCAN single point, 6 runs (8 atoms): from 13 s (288 k-points, light settings) to 35 s (864 k-points) on 4 vCPUs, summing to 2.0 min.", "r²SCAN relaxation, 3 runs (8 atoms): from 13 s (864 k-points, 6 steps) to 19 s (360 k-points, 14 steps) on 16 vCPUs, summing to 46 s.", "r²SCAN relaxation, 2 runs (8 atoms): 10 s (175 k-points, 4 steps) and 33 s (120 k-points, 10 steps) on 4 vCPUs.", "r²SCAN single point with band energies (8 atoms, 420 k-points, bands at 315 k-points): 15 s on 16 vCPUs (AMD EPYC).", "Together these used 28 vCPU-minutes."]}}